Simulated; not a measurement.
{"formula": "SrHTe", "space_group": "R3m", "property": "band gap", "method": {"name": "HSE06, without phonons or spin–orbit coupling, but for the values that name the coupling", "program": "dft", "known_error": "In our tests on 150 semiconductors to which it gave 1 to 4 eV, HSE06 missed the measured gap by 0.3 eV on average, and was up to about 1 eV too narrow in ionic ones."}, "notes": ["The change that spin–orbit coupling makes to the gap is from HSE06 made self-consistent with it.", "In our tests on 16 gaps under 4 eV, HSE06 with the coupling was 0.2 eV narrower than measured on average, and it can be 1 eV narrower in an ionic crystal.", "Coordinates of k are in the reciprocal axes of the conventional cell."], "structure": {"cell": {"a": 4.638, "c": 24.49}, "sites": [["Sr", "3a", 0, 0, 0], ["Sr", "3a", 0, 0, 0.1692], ["H", "3a", 0, 0, 0.322], ["H", "3a", 0, 0, 0.3534], ["Te", "3a", 0, 0, 0.5825], ["Te", "3a", 0, 0, 0.7542]], "relaxed_in": "r²SCAN+rVV10", "starting_structure": "a calculated one from the Alexandria database"}, "values": {"band_gap_eV": 3.08, "gap_type": "indirect", "valence_top_at": "zone-boundary point k = (0, 0, 1.5)", "conduction_bottom_at": "zone-boundary point k = (0, 0.5, 1)", "least_direct_gap_eV": 3.53, "least_direct_gap_at": "Γ", "band_gap_with_spin_orbit_eV": 2.8, "least_direct_gap_with_spin_orbit_eV": 3.32}, "ground_state": {"method": "r²SCAN+rVV10", "program": "dft", "energy_above_hull_meV_per_atom": 51, "band_gap_eV": 2.71, "band_gap_with_spin_orbit_eV": 2.46, "magnetic_order": "none"}, "run_times": {"this_property": ["HSE06 single point with band energies, 2 runs (6 atoms): 8 s (36 k-points, bands at 1 k-point) and 14 s (64 k-points, bands at 4 k-points) on 16 vCPUs (Intel Xeon).", "HSE06+SOC single point with band energies (6 atoms, 36 k-points, bands at 1 k-point): 29 s on 16 vCPUs (Intel Xeon).", "Together these used 14 vCPU-minutes."]}}